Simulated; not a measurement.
{"title": "Ligand exchange on a hydrogen-ended face, on Si(100)-(2×1), with one H on each dimer atom: P(NMe₂)₃ binds at Si–H and loses NMe₂ as HNMe₂", "sort": "ligand exchange on a hydrogen-ended face", "process": "Steps of this sort occur in a precursor's half-cycle of atomic layer deposition. These molecules and this surface are one of many combinations that were calculated for comparison, and need not be a working process.", "equation": "Si–H* + P(NMe₂)₃ → Si–P(NMe₂)₂* + HNMe₂", "notation": "A star marks what is bound to the surface. NMe₂ is dimethylamido.", "surface": "Si(100)-(2×1), with one H on each dimer atom", "molecules": ["P(NMe₂)₃, tris(dimethylamino)phosphine", "HNMe₂, dimethylamine"], "series": [{"series": "on several surfaces: P(NMe₂)₃ binds at X–H and loses NMe₂ as HNMe₂", "what_changes": "the surface", "here": "Si(100)-(2×1), with one H on each dimer atom"}, {"series": "on Si(100)-(2×1), with one H on each dimer atom: M(NMe₂)₃ binds at Si–H and loses NMe₂ as HNMe₂", "what_changes": "the central atom M", "here": "P"}, {"series": "on Si(100)-(2×1), with one H on each dimer atom: PL₃ binds at Si–H and loses L as HL", "what_changes": "the ligand L", "here": "NMe₂"}], "method": {"slab": "The slab was cut from the bulk crystal, with 7 atomic layers and an H-capped back. The lowest 2 layers and their H are held. The cell has r²SCAN+rVV10's own lattice constants. This is the flat monohydride, whereas a wafer that was last cleaned in HF is rougher and richer in H. For this record DFT relaxed all but the 32 held atoms of the slab's 80 (Si₅₆H₂₄), in a periodic cell of 10.87 by 10.87 Å at 90° (1.18 nm²) that is 30 Å high. Any DFT that went into making the slab beforehand, as for its lattice constants, was done in our DFT code, another plane-wave PAW code.", "dft": "Plane-wave PAW DFT in VASP 6.6.1, with a cutoff of 500 eV, a 2×2 mesh of k-points shifted from Γ by 0.5 and 0.5 of a step, Gaussian smearing of 0.01 eV and a dipole correction. Each gas is one molecule in a box, at the same cutoff. The PAW datasets are VASP's C_GW_new, H_GW, N_GW_new, P_h and Si, whose projectors are applied in real space on slabs. Structures were converged on r²SCAN+rVV10's own forces, to 0.03 eV/Å unless a doubt says otherwise, by our optimiser, in which a learned potential only chooses the next point. Each energy is then a single point from a fresh start, with its total moment held at a whole number. Where a closed shell on a slab had orbitals that polarise easily, or a narrow gap, a start with opposed moments was tried too, and a triplet if that won, if the gap was narrow or, in r²SCAN+rVV10, if one atom had filled and empty levels close together. A molecule with a small gap was tried at other total moments. Other methods began from r²SCAN+rVV10's moments, and on a slab kept an open shell's total. The lowest state is given, and that search can miss a lower one. The values in HSE06-D3(BJ), rev-vdW-DF2 and RPBE are such single points on r²SCAN+rVV10's structures, and not those methods' own minima or saddles. RPBE has no dispersion term, so can put a state that dispersion binds, as it does a large adsorbed molecule, far too high. Short launches in RPBE start each run, seed its spins, and print the charges of r²SCAN+rVV10's orbitals, which they then hold still. Their energies and forces, of which VASP can warn, aren't used.", "search": "Paths were searched with the potential PET-MAD (PET-MAD-S 1.6, learned from r²SCAN without spin), with D3(BJ) added. From 2 choices of reacting atoms it relaxed 224 poses with the bonds half made, tried to climb from 32 of them to saddles, and drove the bonds from 20 other starts, and found 28 paths, repeats included. A second learned potential made 142 further searches for saddles and relaxed 200 poses of the adsorbed gas. The path that is given began as the second potential's proposal. 4 of the lowest paths were then tried in DFT. The record gives one that runs downhill from the gas if there is one, and otherwise the lowest, preferring those without side reactions. Each saddle has a negative curvature in DFT, and was followed down on both sides. A lower path, or another reaction altogether, may exist. Any barrier between the gas and the path's start wasn't searched for in DFT.", "clusters": "A value “on a cluster” is the slab's in HSE06-D3(BJ), plus the named method's less HSE06-D3(BJ)'s on C6H28N3PSi4, which is cut from each structure around the reacting atoms, with H on its 8 cut bonds. A gas is its own cluster. Those runs are PySCF's, all-electron and scalar-relativistic (X2C), with density fitting and no counterpoise correction. The functionals are in x2c-TZVPPall with added diffuse functions, and the VV10 and rVV10 terms are evaluated on densities that were converged without them. Whatever the cluster leaves out, such as most of a molecule's binding by dispersion, stays the hybrid's. As a test of the cut, the change from r²SCAN+rVV10 to HSE06-D3(BJ) in the barrier differs by 0.01 eV between cluster and slab, or 1% of that value. In six other cases, ωB97M-V's values on a cluster lay a mean 0.07 eV (6%) from its values on the whole slab in our DFT code, mostly binding more, and 0.19 eV (25%) for one adsorption.", "zero_point_terms": "They are harmonic, from the vibrations of 18 atoms at and around the reacting bonds, with all the others held. Each is for r²SCAN+rVV10's own states, and needn't suit a method whose value is between others. None is given for a value whose free molecule isn't wholly among those atoms. DFT's are from central differences of 0.03 Å, which soften the turning of an X–H, so that a free H₂'s or HF's reads up to about 200i cm⁻¹. "}, "known_errors": ["This sort of step hasn't been checked against measurements. Where 17 of our saddles' energies from the gas were set against experiments, mostly for small molecules on silicon and metals, r²SCAN+rVV10 was off by 0.38 eV on average (70% of their mean size), and too low in 16. On the same structures the error was 0.30 eV (55%) in rev-vdW-DF2, 0.28 eV (51%) in RPBE. These checks, and any counts of repeated searches, are from calculations in our DFT code, another code. On our DFT code's structures for 81 cases, VASP's barriers and energies differed from that code's by a mean 0.016 eV in r²SCAN+rVV10 (1.4% of their mean size), by 0.009 eV or less in HSE06-D3(BJ) and RPBE (under 1%), and by 0.031 eV in rev-vdW-DF2 (3%). In the 38 quickest of 64 cases that were repeated whole, r²SCAN+rVV10's values differed by a median 0.013 eV (1%). But three of those searches ended with another path or site, and had values up to fourfold, or 1.5 eV, apart.", "In 97 random steps of this kind, searched with one potential, a second search with twice the tries found a path more than 0.1 eV lower, or one with no barrier, in 16, where barriers averaged 0.9 eV. Three slower ones hadn't ended, and neither search can find a mechanism that wasn't among its routes.", "In our DFT code, a finer k-mesh moved barriers and reaction energies by under 0.01 eV on average (under 1%), and by 0.17 eV at most.", "Energies are electronic ones, extrapolated to no smearing, with no zero-point, thermal or entropy terms and no spin–orbit coupling. They hold for this slab and coverage, and the slab's size wasn't varied for this case."], "reacting_bonds": {"site_and_mechanism": "at a SiH bonded to three Si, with that group's own hydrogen", "bonds_to_form": ["H79–N92", "P81–Si55"], "bonds_to_break": ["Si55–H79"], "bonds_free_to_break_or_stay": ["P81–N92"]}, "outcome": "One saddle was found on the path.", "values": [{"quantity": "barrier", "definition": "The energy of the saddle less that of the adsorbed complex. The path itself starts 0.11 eV above the latter, and no barrier between those two was calculated.", "eV": {"r²SCAN+rVV10": 1.12, "HSE06-D3(BJ)": 1.18, "rev-vdW-DF2": 0.96, "RPBE": 1.37, "ωB97M-V on a cluster": 1.45}, "agreement": "The slab's 3 methods with dispersion span 0.22 eV, or 20% of r²SCAN+rVV10's value.", "zero_point_term_to_add_eV": {"r²SCAN+rVV10": 0.09}}, {"quantity": "saddle's energy from the gas", "definition": "The energy of the saddle less that of the reactants apart. It's negative where the saddle lies below the gas's level.", "eV": {"r²SCAN+rVV10": 0.61, "HSE06-D3(BJ)": 0.58, "rev-vdW-DF2": 0.43, "RPBE": 1.69, "ωB97M-V on a cluster": 0.88}, "agreement": "The slab's 3 methods with dispersion agree on the sign, and span 0.18 eV, or 30% of r²SCAN+rVV10's value. RPBE, without dispersion, has the same sign as r²SCAN+rVV10."}, {"quantity": "reverse barrier", "definition": "The energy of the saddle less that of the path's end.", "eV": null, "withheld_because": ["The path's end lies far above the products apart, with the same bonds, so it's a strained form, and not the product at rest."]}, {"quantity": "largest rise", "definition": "Each method's own largest rise from one state to a later one, between the reactants and the products, among the states that it calculated. In r²SCAN+rVV10 it's from the adsorbed complex to the saddle.", "eV": {"r²SCAN+rVV10": 1.12, "HSE06-D3(BJ)": 1.18, "rev-vdW-DF2": 0.96, "RPBE": 1.69, "ωB97M-V on a cluster": 1.45}, "agreement": "The slab's 3 methods with dispersion span 0.22 eV, or 20% of r²SCAN+rVV10's value.", "zero_point_term_to_add_eV": {"r²SCAN+rVV10": 0.09}}, {"quantity": "adsorption energy", "definition": "The energy of the adsorbed complex less that of the reactants apart. It's negative where the gas binds, before it reacts. Only places near the reacting sites were searched.", "eV": {"r²SCAN+rVV10": -0.51, "HSE06-D3(BJ)": -0.6, "rev-vdW-DF2": -0.53, "RPBE": 0.32, "ωB97M-V on a cluster": -0.57}, "agreement": "The slab's 3 methods with dispersion agree on the sign, and span 0.09 eV, or 18% of r²SCAN+rVV10's value. RPBE, without dispersion, has the opposite sign to r²SCAN+rVV10."}, {"quantity": "reaction energy", "definition": "The energy of the products apart less that of the reactants apart. It's negative where the step releases energy. The surface after was relaxed from this path's end, and may not be in its lowest form.", "eV": {"r²SCAN+rVV10": -0.32, "HSE06-D3(BJ)": -0.55, "rev-vdW-DF2": -0.37, "RPBE": 0.13, "ωB97M-V on a cluster": -0.35}, "agreement": "The slab's 3 methods with dispersion agree on the sign, and span 0.23 eV, or 72% of r²SCAN+rVV10's value. RPBE, without dispersion, has the opposite sign to r²SCAN+rVV10."}, {"quantity": "reaction energy to the lowest product found", "definition": "The same equation's energy, to the lowest product of a separate search over sites and conformers, which a learned potential proposed and DFT relaxed. No path to that product was calculated. This case's series take this value. Its route or site, before it relaxed: at a SiH bonded to three Si, with that group's own hydrogen. In it Si55 is bonded to P81, Si42, Si47 and Si54; P81 is bonded to N92, N101 and Si55.", "eV": {"r²SCAN+rVV10": -0.43, "HSE06-D3(BJ)": -0.69, "rev-vdW-DF2": -0.49, "RPBE": 0.02}, "agreement": "The slab's 3 methods with dispersion agree on the sign, and span 0.26 eV, or 60% of r²SCAN+rVV10's value."}, {"quantity": "reaction energy before anything leaves", "definition": "The energy of the path's end less that of the reactants apart.", "eV": null, "withheld_because": ["The path's end lies far above the products apart, with the same bonds, so it's a strained form, and not the product at rest."]}, {"quantity": "desorption energy of what leaves", "definition": "The energy of the products apart less that of the path's end. It includes the surface's relaxation afterwards, and no barrier to it was searched for.", "eV": null, "withheld_because": ["The path's end lies far above the products apart, with the same bonds, so it's a strained form, and not the product at rest."]}], "rate_constants": {"about": "log₁₀ of rates in s⁻¹ over one saddle at one site, by harmonic transition-state theory. Each takes its method's energies, and r²SCAN+rVV10's quantum vibrations of the atoms that the zero-point terms cover, with those under 50 cm⁻¹ raised to that. The spread is that of the methods with dispersion. It isn't the whole error, since tunnelling, other paths, anharmonic motion and the other atoms' entropy are left out. None is given where a barrier is too low for the theory, or from a molecule that the method binds by under 3kT. They haven't been checked against measurements, and aren't rates of growth or etching.", "tables": [{"of": "From the adsorbed complex over the saddle. The molecule can desorb instead, so this doesn't rank gases by how readily they react.", "rates": [{"celsius": 100, "log10_per_second": {"r²SCAN+rVV10": -3.5, "HSE06-D3(BJ)": -4.3, "rev-vdW-DF2": -1.4, "RPBE": null, "ωB97M-V on a cluster": -8.0}, "spread_in_decades": 6.6}, {"celsius": 200, "log10_per_second": {"r²SCAN+rVV10": 0.0, "HSE06-D3(BJ)": -0.6, "rev-vdW-DF2": 1.7, "RPBE": null, "ωB97M-V on a cluster": -3.5}, "spread_in_decades": 5.2}, {"celsius": 300, "log10_per_second": {"r²SCAN+rVV10": 2.3, "HSE06-D3(BJ)": 1.8, "rev-vdW-DF2": 3.7, "RPBE": null, "ωB97M-V on a cluster": -0.6}, "spread_in_decades": 4.3}, {"celsius": 400, "log10_per_second": {"r²SCAN+rVV10": 3.9, "HSE06-D3(BJ)": 3.4, "rev-vdW-DF2": 5.1, "RPBE": null, "ωB97M-V on a cluster": 1.4}, "spread_in_decades": 3.7}]}]}, "notes": ["HSE06-D3(BJ)'s exact exchange is on VASP's coarser grid (PRECFOCK = Fast). "], "states": {"about": "All of these are r²SCAN+rVV10's, unless a key names another method. An atom's number is its place in the cell, and a bonded neighbour is any atom within about 1.3 times the sum of the covalent radii, which at a saddle can be a mere contact. Energies count from the surface before the step, with any arriving gas far away. An imaginary wavenumber is from DFT's curvature along a direction that the optimiser's model gave, so its size is roughly a lower limit. Stiff vibrations are the harmonic ones above 1300 cm⁻¹, of the atoms around the reacting bonds alone. A slab's gap and edges are those of the whole thin slab at its k-points, surface states and underside included, so they aren't the material's own. Those points omit Γ, so they can overstate even the slab's gap, and serve only to compare states. Where a molecule has no bound empty level, its LUMO is a state of its box. The dipole is the whole cell's, and is positive where its positive end is on top. Bader's charges are left out where their basins were doubtful, and on a slab with covalent bonds between like atoms, where their signs can mislead. Hirshfeld's are on another scale, and are usually several times smaller. ", "in_order": [{"state": "the surface before the step", "is": "a minimum", "lengths_Å": {"Si55–H79": 1.49}, "stiff_vibrations_per_cm": [2152, 2159], "bonded_neighbours_Å": {"Si55": "H79 1.49, Si47 2.35, Si42 2.36, Si54 2.41", "H79": "Si55 1.49"}, "hirshfeld_charges_e": {"Si55": 0.07, "H79": -0.07}, "gap_eV": {"r²SCAN+rVV10": 1.69, "HSE06-D3(BJ)": 2.12}, "band_edges_from_the_vacuum_eV": {"r²SCAN+rVV10": {"highest_filled": -5.26, "lowest_empty": -3.56}, "HSE06-D3(BJ)": {"highest_filled": -5.5, "lowest_empty": -3.38}}, "dipole_e_Å": 0.04}, {"state": "the arriving gas", "is": "a molecule of PC₆H₁₈N₃", "lengths_Å": {"P81–N92": 1.74}, "bonded_neighbours_Å": {"P81": "N83 1.70, N101 1.70, N92 1.74", "N92": "C93 1.46, C91 1.46, P81 1.74"}, "hirshfeld_charges_e": {"P81": 0.23, "N92": -0.14}, "homo_lumo_gap_eV": {"r²SCAN+rVV10": 4.5, "HSE06-D3(BJ)": 4.8}}, {"state": "the adsorbed complex", "is": "a minimum off the path, the lowest that was found with the gas whole, which may lie at another site", "energy_eV": -0.51, "lengths_Å": {"P81–N92": 1.7, "N101–H76": 2.34, "H90–H76": 2.22}, "bonded_neighbours_Å": {"H76": "Si52 1.49", "P81": "N83 1.69, N92 1.70, N101 1.74", "H90": "C84 1.09", "N92": "C93 1.45, C91 1.45, P81 1.70", "N101": "C100 1.46, C102 1.46, P81 1.74"}, "hirshfeld_charges_e": {"H76": -0.06, "P81": 0.23, "H90": 0.03, "N92": -0.14, "N101": -0.13}, "gap_eV": {"r²SCAN+rVV10": 1.3, "HSE06-D3(BJ)": 2.03}, "dipole_e_Å": 0.0}, {"state": "the path's start", "is": "a minimum", "energy_eV": -0.39, "lengths_Å": {"H79–N92": 2.52, "P81–Si55": 4.49, "Si55–H79": 1.49, "P81–N92": 1.7}}, {"state": "the saddle", "is": "a saddle", "energy_eV": 0.61, "lengths_Å": {"H79–N92": 1.02, "P81–Si55": 2.77, "Si55–H79": 2.6, "P81–N92": 2.44}, "angles_deg": {"Si55–H79–N92": 128, "P81–N92–H79": 91, "H79–Si55–P81": 60, "N92–P81–Si55": 79}, "bonded_neighbours_Å": {"Si55": "Si42 2.37, Si47 2.38, Si54 2.42, P81 2.77", "H79": "N92 1.02", "P81": "N83 1.69, N101 1.70, Si55 2.77", "N92": "H79 1.02, C93 1.46, C91 1.46"}, "hirshfeld_charges_e": {"Si55": -0.06, "H79": 0.08, "P81": 0.28, "N92": -0.09}, "gap_eV": {"r²SCAN+rVV10": 1.34, "HSE06-D3(BJ)": 1.74}, "dipole_e_Å": 1.08}, {"state": "the path's end", "is": "a minimum", "energy_eV": 0.2, "lengths_Å": {"H79–N92": 1.02, "P81–Si55": 2.41, "Si55–H79": 3.37, "P81–N92": 3.62}, "bonded_neighbours_Å": {"Si55": "Si42 2.38, Si54 2.43, Si47 2.44, P81 2.41", "H79": "N92 1.02", "P81": "N83 1.68, N101 1.69, Si55 2.41", "N92": "H79 1.02, C93 1.45, C91 1.45"}, "hirshfeld_charges_e": {"Si55": 0.02, "H79": 0.09, "P81": 0.2, "N92": -0.14}, "gap_eV": {"r²SCAN+rVV10": 1.65, "HSE06-D3(BJ)": 2.11}, "dipole_e_Å": 0.65}, {"state": "the surface after the step", "is": "a minimum", "lengths_Å": {"P81–Si55": 2.28}, "stiff_vibrations_per_cm": [2148], "bonded_neighbours_Å": {"Si55": "P81 2.28, Si42 2.37, Si47 2.38, Si54 2.41", "P81": "N83 1.69, N101 1.71, Si55 2.28"}, "hirshfeld_charges_e": {"Si55": 0.04, "P81": 0.15}, "gap_eV": {"r²SCAN+rVV10": 1.69, "HSE06-D3(BJ)": 2.12}, "band_edges_from_the_vacuum_eV": {"r²SCAN+rVV10": {"highest_filled": -4.76, "lowest_empty": -3.07}, "HSE06-D3(BJ)": {"highest_filled": -5.05, "lowest_empty": -2.93}}, "dipole_e_Å": 0.37}, {"state": "the leaving gas", "is": "a molecule of C₂H₇N", "lengths_Å": {"H79–N92": 1.01}, "bonded_neighbours_Å": {"H79": "N92 1.01", "N92": "H79 1.01, C93 1.45, C91 1.45"}, "hirshfeld_charges_e": {"H79": 0.1, "N92": -0.17}, "homo_lumo_gap_eV": {"r²SCAN+rVV10": 5.13, "HSE06-D3(BJ)": 5.61}}]}, "structures": {"about": "Positions in Å of the reacting groups and the atoms that hold them, with the vacuum along +z. The slab is periodic in its plane, so two bonded atoms may be printed a cell apart. The minima and saddles are r²SCAN+rVV10's.", "the path's start": "Si42 6.87 9.43 13.73; Si47 9.59 12.15 13.72; Si54 10.37 8.66 14.93; Si55 8.67 10.36 14.93; H79 8.32 10.73 16.33; P81 7.58 10.14 19.28; C82 9.95 11.30 18.70; N83 9.05 10.92 19.78; C84 9.78 10.20 20.82; H85 10.38 10.43 18.18; H86 10.78 11.88 19.12; H87 9.43 11.91 17.97; H88 10.56 10.85 21.22; H89 10.27 9.28 20.43; H90 9.11 9.91 21.63; C91 7.07 12.84 18.65; N92 6.97 11.43 18.34; C93 5.90 11.10 17.42; H94 7.32 13.41 17.74; H95 6.12 13.24 19.03; H96 7.85 13.01 19.39; H97 5.84 10.02 17.29; H98 4.92 11.47 17.78; H99 6.08 11.56 16.43; C100 5.77 9.13 20.99; N101 6.81 10.11 20.79; C102 6.69 11.28 21.65; H103 5.91 8.30 20.29; H104 5.82 8.72 22.01; H105 4.77 9.55 20.84; H106 6.71 10.97 22.71; H107 7.52 11.96 21.47; H108 5.74 11.81 21.48", "the saddle": "Si42 6.91 9.46 13.75; Si47 9.55 12.13 13.74; Si54 10.31 8.70 14.94; Si55 8.61 10.41 15.10; H79 7.19 11.67 16.87; P81 8.16 9.30 17.59; C82 10.21 11.17 17.88; N83 9.51 9.99 18.34; C84 10.33 9.18 19.23; H85 11.06 10.92 17.22; H86 10.62 11.71 18.74; H87 9.55 11.83 17.32; H88 10.54 9.72 20.16; H89 11.28 8.94 18.74; H90 9.82 8.25 19.47; C91 6.95 12.31 18.81; N92 6.81 11.31 17.75; C93 5.43 10.89 17.55; H94 6.46 13.25 18.54; H95 6.49 11.93 19.72; H96 8.01 12.50 19.00; H97 5.36 10.28 16.64; H98 5.11 10.27 18.40; H99 4.74 11.74 17.45; C100 6.65 7.47 18.89; N101 7.41 8.70 18.99; C102 7.39 9.30 20.31; H103 6.75 7.06 17.89; H104 7.02 6.73 19.61; H105 5.58 7.64 19.09; H106 7.82 8.62 21.05; H107 7.98 10.22 20.30; H108 6.36 9.54 20.62", "the path's end": "Si42 6.92 9.43 13.78; Si47 9.55 12.11 13.85; Si54 10.43 8.59 14.89; Si55 8.68 10.25 15.16; H79 7.00 12.70 16.75; P81 8.57 9.19 17.32; C82 10.30 11.31 17.96; N83 9.94 9.91 17.98; C84 10.72 9.12 18.91; H85 11.31 11.45 17.55; H86 10.30 11.73 18.98; H87 9.59 11.88 17.36; H88 10.61 9.49 19.94; H89 11.78 9.17 18.65; H90 10.41 8.07 18.88; C91 6.57 13.35 18.62; N92 6.74 12.29 17.64; C93 5.53 11.50 17.47; H94 5.71 14.01 18.43; H95 6.43 12.91 19.61; H96 7.48 13.97 18.65; H97 5.67 10.78 16.66; H98 5.33 10.94 18.39; H99 4.64 12.10 17.25; C100 6.55 8.15 18.82; N101 7.49 9.24 18.62; C102 7.56 10.16 19.74; H103 6.71 7.39 18.05; H104 6.72 7.69 19.80; H105 5.51 8.49 18.76; H106 8.01 9.67 20.61; H107 8.15 11.03 19.47; H108 6.56 10.50 20.02"}, "run_times": ["search for the step's paths with the learned potential PET-MAD and D3(BJ) (108 atoms): 4,758 s on 16 vCPUs (AMD EPYC).", "first guesses at the step's saddles with the learned potential PET-MAD and D3(BJ) (108 atoms): 282 s on 16 vCPUs (AMD EPYC).", "searches for saddles and their ends with a learned potential, and not DFT, 3 runs (108 atoms): 26 to 218 s each on one shared H100.", "relaxations with a learned potential, and not DFT, 2 runs (98 to 108 atoms): 12 to 24 s each on one shared H100.", "checks of the proposed structures with the learned potential PET-MAD and D3(BJ), 2 runs (108 atoms): 67 to 277 s each on 8 vCPUs (AMD EPYC).", "search for the lowest product with the learned potential PET-MAD and D3(BJ) (108 atoms): 348 s on 16 vCPUs (Intel Xeon).", "single points of a molecule or a capped cluster in HSE06-D3(BJ), ωB97M-V, r²SCAN+rVV10, in a triple-zeta basis, in PySCF, 3 runs (10 to 28 atoms): 36 to 253 s each on 8 vCPUs (AMD EPYC).", "single points of a molecule or a capped cluster in HSE06-D3(BJ), ωB97M-V, r²SCAN+rVV10, in a triple-zeta basis, in PySCF, 4 runs (32 to 42 atoms): 321 to 560 s each on 16 vCPUs (AMD EPYC, Intel Xeon)."]}